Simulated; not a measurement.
{"formula": "Ca3LaZn4", "space_group": "P4/mmm", "property": "orbital make-up of the electronic states", "method": {"name": "r²SCAN, with Löwdin's projections of the states", "program": "our DFT code", "known_error": "In our tests on 61 crystals, our DFT code and VASP agreed within 0.05 eV on a centre and 1 point on a share nine times in ten, but another choice of orbitals often changes a share by 10 to 60% of itself, and typically moves a centre by 0.1 eV, or by 0.3 for an early metal's d and 0.7 for a metal's p."}, "notes": ["Our DFT code projects the states on free atoms' orbitals, made orthogonal by Löwdin's method, and our own script averages over energy, so counts and shares are approximate.", "A shell's centre is the mean energy of the middle 80% of its filled states, over all its element's atoms, and its marks are the means around their 10% and 90% points. Its count includes its share of the bonds, so a formally empty shell has one too.", "In our tests against measurement (in arXiv:1505.05245 and arXiv:2007.11150), r²SCAN put the d states of Zn and Cd 1.6 to 3.2 eV too high.", "Energies are from the Fermi level, and states are counted down to −12 eV, or −17 for La 5d and Zn 3d. A shell may have gaps between its marks, so its centre is a mean and needn't be a level. Weight in a distant band can pull a mark far out, and the centre too.", "Densities of states are of both spins, and are converged to about 5%, except beside narrow peaks and in dips. Those at the Fermi level are averaged over about 0.1 eV, so beside a steep edge they take in its tail.", "The empty d shell of Ca is projected on for the shares, and not for the counts.", "The d shells of Ca and La are wide enough to take in part of the neighbours' states, so their weight in the filled states and at the Fermi level can be too high.", "The f shell of La is empty in the free atom, so its count is mixed in from other states, and its weight in the filled states and at the Fermi level depends much on the projection."], "caution": "Some of these results are doubtful; see the notes after them.", "structure": {"cell": {"a": 5.237, "c": 7.28}, "sites": [["Ca", "1a", 0, 0, 0], ["Ca", "1b", 0, 0, 0.5], ["Ca", "1c", 0.5, 0.5, 0], ["La", "1d", 0.5, 0.5, 0.5], ["Zn", "4i", 0, 0.5, 0.2513]], "relaxed_in": "r²SCAN", "starting_structure": "a calculated one from the Alexandria database"}, "values": {"filled_shells": {"La 5d": {"electrons_per_atom": 3.4, "centre_eV": -1.51, "lower_mark_eV": -4.2, "upper_mark_eV": -0.3}, "La 4f": {"electrons_per_atom": 0.2, "centre_eV": -0.8, "lower_mark_eV": -3.9, "upper_mark_eV": -0.1}, "Zn 3d": {"electrons_per_atom": 10.0, "centre_eV": -7.18, "lower_mark_eV": -7.3, "upper_mark_eV": -7.1}}, "states_at_the_fermi_level_per_eV_per_atom": 0.52, "mean_states_per_eV_per_atom_in_ranges_from_the_fermi_level": {"−1.5 to 0 eV": 0.64, "−0.3 to 0 eV": 0.63, "0 to 0.3 eV": 0.6, "0 to 1.5 eV": 0.6}, "shares_at_the_fermi_level_percent": {"Ca 3d": 31, "La 5d": 23, "La 4f": 3, "Zn 3d": 1, "the rest": 43}, "states_at_the_fermi_level_per_eV_per_atom_of_its_element": {"Ca 3d": 0.42, "La 5d": 0.96, "La 4f": 0.1, "Zn 3d": 0.006}}, "ground_state": {"method": "r²SCAN", "program": "our DFT code", "energy_above_hull_meV_per_atom": 14, "magnetic_order": "none"}, "notes_on_the_results": {"notes": ["Within 1.5 eV of the Fermi level the density of states, per eV and atom and averaged over about 0.1 eV, is highest (0.85) at −0.55 eV. Within 1.5 eV of the Fermi level it is lowest (0.29) at the lower end of that range.", "The rest of the states lies in shells that aren't named, such as most elements' outer s, or in no orbital, as between the atoms. At the Fermi level it is so large that the named shells are a poor description. Most metals' empty p shells aren't projected on, so their neighbours' counts and shares take in part of that weight."]}, "run_times": {"this_property": ["Our DFT code, r²SCAN single point with density of states, 2 runs (8 atoms, 245 k-points, 1,521-point k-mesh for the density of states): 11 s each on 16 vCPUs (AMD EPYC).", "Of these, the runs added for the analysis of the shells (methods run: r²SCAN) used 2.9 vCPU-minutes.", "Of these, the runs added for the analysis of the Fermi level (methods run: r²SCAN) used 2.9 vCPU-minutes.", "A calculation may also rest on runs that weren't added for it."]}}